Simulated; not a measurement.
{"formula": "Al0.625Mo0.375P", "space_group": "F-43m", "property": "random alloy", "of": {"alloy": "Al1-xMoxP", "x": 0.375}, "method": {"name": "r²SCAN on a special quasirandom cell of 64 atoms, at 0 K and without the entropy of mixing", "program": "The DFT code, and icet 4.0 for the arrangement", "known_error": "We have no test on such alloys, and in our tests on six alloys of two metals, the mixing energy missed the measured or fitted one by 17 meV per atom on average, and by 48 in Cu–Au."}, "notes": ["The cell's spins were started in the antiferromagnetic order that was found for MoP. No other start was tried, so a lower state may exist, and a real alloy's spins may be disordered. The mixing energy is taken from each end member's own lowest state, which for AlP has no moments.", "In our tests on metals, r²SCAN made strong magnets' moments 14% too large on average, and gave moments to many that have no magnetic order, which can also shift a mixing energy.", "Without a U, r²SCAN's gap in a compound with moments on an open d shell can be several times too narrow, or missing.", "The distances are means over each shared site's 4 nearest atoms in the structure that is given, and leave out any bond that the cell has formed since.", "Our list of phases has no other structure of this formula, so none was compared."], "caution": "Some of these results are doubtful; see the notes after them.", "values": {"mixing_energy_meV_per_atom": 62.5, "interaction_parameter_eV_per_shared_site": 0.533, "formation_energy_eV_per_atom": -0.353, "net_spin_moment_μB_per_atom": null, "mean_sizes_of_spin_moments_in_atomic_spheres_μB": {"Mo": 0.19}, "density_g_per_cm3": 3.49, "volume_Å3_per_atom": 19.93, "volume_above_vegards_law_percent": -2.2, "mean_lengths_of_the_given_structures_bonds_Å": {"Al–P": 2.37, "Mo–P": 2.43}}, "structure": {"cell": {"a": 5.424}, "sites": [[{"Al": 0.625, "Mo": 0.375}, "4a", 0, 0, 0], ["P", "4c", 0.25, 0.25, 0.25]], "relaxed_in": "r²SCAN", "starting_structure": "one between the relaxed AlP and MoP, both begun in the structure of AlP, which is a measured one from the Crystallography Open Database"}, "ground_state": {"method": "r²SCAN", "program": "dft", "energy_above_hull_meV_per_atom": 379}, "notes_on_the_results": {"notes": ["The cell didn't keep the structure that is given, since its atoms lie 0.36 Å (rms) from their sites, so its values are those of a distorted form.", "The cell has no gap in r²SCAN, so HSE06 wasn't run.", "By a learned potential, MoP would distort in this structure and gain 427 meV per atom. Its energy and volume leave that out, while the alloy's cell was free to distort, so the mixing energy may be too low, and the departure from Vegard's law may be the distortion's.", "Among measured and predicted phases the hull is of AlP (F-43m) and MoP (P-6m2), and lies 316 meV per atom below the end members in this structure, from which the mixing energy is taken.", "The mixing energy takes the end members on the cell's own k-points, and would be 62.3 meV per atom with them on their usual meshes. In our tests on small cells of metals, the k-points left errors of up to 4 meV per atom in the mixing energy.", "The cell's net moment of 0.04 μB per atom doesn't count as a value, since it depends on how this one arrangement shares the atoms between the two directions of spin.", "Two Mo atoms in the cell lie only 2.46 Å apart, against 3.55 for the nearest two of Al, so its values may be those of bonded pairs.", "The structure is the supercell's average, in AlP's symmetry, and the atoms lie up to 0.78 Å from its sites. A learned potential took the relaxation's first steps, and DFT finished it.", "The formation energy is relative to fcc Al, bcc Mo and black P (measured enthalpies start from red P or else from white P, which lies higher)."]}, "run_times": {"this_property": ["The learned potential PET-MAD, first guess at the structure, which DFT may not use, 2 runs (2 atoms): 11 to 13 s each on 4 vCPUs.", "r²SCAN single point, 18 runs: from 2 s (2 atoms, 1,024 k-points) to 58 s (8 atoms, 432 k-points, spin-polarised, light settings) on 4 vCPUs, summing to 6.4 min.", "r²SCAN single point, 4 runs (spin-polarised): from 31 s (4 atoms, 2,916 k-points) to 23 min (64 atoms, 96 k-points) on 16 vCPUs, summing to 24 min.", "r²SCAN relaxation, 11 runs: from 4 s (2 atoms, 6×6×6 k-mesh, 4 steps) to 3.7 min (4 atoms, 500 k-points, spin-polarised, 23 steps) on 4 vCPUs, summing to 11 min.", "r²SCAN relaxation, 13 runs: from 5 s (2 atoms, 13×13×13 k-mesh, 4 steps) to 41 min (64 atoms, 36 k-points, spin-polarised, 4 steps) on 16 vCPUs, summing to 67 min.", "r²SCAN single point with band energies, 4 runs (2 atoms, 6×6×6 k-mesh): from 1 s (bands at 27 k-points) to 3 s (bands at 11 k-points) on 4 vCPUs (Intel Xeon), summing to 8 s.", "r²SCAN single point with band energies (8 atoms, 588 k-points, bands at 149 k-points, spin-polarised): 32 s on 16 vCPUs (Intel Xeon).", "The learned potential PET-OMat, relaxations of the shaken end members, with the choice of their supercell (64 atoms): 79 s on 4 vCPUs (Intel Xeon).", "icet and the learned potential PET-OMat, search for a special quasirandom structure, and its relaxation to start DFT from (64 atoms): 42 s on 4 vCPUs (Intel Xeon).", "r²SCAN relaxation, unconverged (64 atoms, 36 k-points, spin-polarised, 6 steps): 52 min on 16 vCPUs (AMD EPYC).", "Together these used 40 vCPU-hours.", "Its runs, timed or not, include those on its pure end members."]}}